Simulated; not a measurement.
{"formula": "ScPdPt2", "space_group": "P4/mmm", "property": "electron–phonon coupling and superconductivity", "method": {"name": "Harmonic phonons and their coupling to the electrons by linear response in PBEsol, with spin–orbit coupling, and then the isotropic Eliashberg equations, with an assumed μ* of 0.13, the conventional value (arXiv:cond-mat/9604124), which we take at the phonons' root mean square energy", "program": "dft", "known_error": "In our tests on 11 heavy superconductors it gave 0.4 to 3.4 times the measured transition temperatures, and typically 0.8 times."}, "notes": ["The mesh of phonons stands for a supercell 12 Å wide. The electrons' smearing of 0.4 eV, with which the phonons were calculated, can hide a weak charge-density wave. For the sums over the Fermi surface, the phonons and their coupling were interpolated onto a much denser mesh.", "A transition temperature of zero means that none was found down to 0.1 K.", "It's in PBEsol since we don't run r²SCAN's linear response with spin–orbit coupling."], "caution": "Some of these results are doubtful; see the notes after them.", "structure": {"cell": {"a": 3.967, "c": 3.996}, "sites": [["Sc", "1a", 0, 0, 0], ["Pd", "1c", 0.5, 0.5, 0], ["Pt", "2e", 0, 0.5, 0.5]], "relaxed_in": "r²SCAN", "starting_structure": "a calculated one from the Alexandria database"}, "values": {"electron_phonon_coupling_lambda": 0.3, "lambda_by_the_element_that_moves": {"Sc": 0.03, "Pd": 0.07, "Pt": 0.2}, "three_lowest_branches_share_of_lambda_percent": 41, "most_strongly_coupled_share_of_the_zone_that_gives_half_of_lambda_percent": 44, "superconducting_temperature_K": 0.0, "superconducting_temperature_at_other_mu_star_K": {"0.10": 0, "0.16": 0}, "superconducting_temperature_anisotropic_K": 0.0, "sommerfeld_coefficient_with_phonon_enhancement_mJ_per_K2_per_mol_of_formula_units": 10, "states_of_both_spins_at_fermi_level_per_eV_per_atom": 0.84, "plasma_energy_eV": 4.3, "root_mean_square_fermi_speed_1e6_m_per_s": 0.36, "coupling_weighted_logarithmic_mean_phonon_energy_meV": 14, "coupling_weighted_root_mean_square_phonon_energy_meV": 16, "lambda_times_mean_square_phonon_energy_meV2": 77, "phonon_energy_below_which_half_of_lambda_lies_meV": 14, "highest_phonon_energy_meV": 32}, "ground_state": {"method": "r²SCAN", "program": "dft", "energy_above_hull_meV_per_atom": 0, "magnetic_order": "none"}, "notes_on_the_results": {"notes": ["The values aren't for the structure given, but for the one to which it relaxes again in PBEsol without spin–orbit coupling, where its volume is 2.1% smaller.", "The density of states is averaged over much less than 0.1 eV, and a mean over that range differs from it.", "With an eighth of the points on the mesh for the Fermi surface, λ comes out 3% higher. The full mesh's density of states is within 3% of the converged one. The phonons' own mesh wasn't refined. The phonons were calculated directly at none of the wavevectors that would double the primitive cell, so an instability there could be missed."]}, "run_times": {"this_property": ["PBEsol single point (4 atoms, 128 k-points): 5 s on 4 vCPUs (Intel Xeon).", "PBEsol relaxation, 2 runs (4 atoms): 11 s (588 k-points, 6 steps) and 22 s (3,528 k-points, 5 steps) on 4 vCPUs (Intel Xeon).", "PBEsol+SOC DFPT electron–phonon coupling with its ground state, Boltzmann resistivity and Eliashberg equations (4 atoms, 9×9×9 k-mesh, 3×3×3 q-mesh, 22×22×22 fine k- and q-mesh): 8.5 min on 60 vCPUs (Intel Xeon).", "Together these used 8.5 vCPU-hours."]}}